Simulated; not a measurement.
{"formula": "Sc4Ni3Ga", "space_group": "R-3m", "property": "optical response and colour of a metal", "method": {"name": "r²SCAN", "program": "dft", "known_error": "In our tests on 21 metals, its reflectance near 633 nm missed the measured one by 4 percentage points in the median, but by 19 to 28 in copper, TiN and AuAl₂, and in an earlier test by 38 in VN."}, "notes": ["The spectrum is that of independent particles, without local fields or spin–orbit coupling. The free electrons' damping isn't calculated, but taken as 0.1 eV. The transitions between bands are smeared by 0.1 eV, and their lifetimes, which would smooth peaks and dips, are left out.", "A reflectance is a flat surface's at normal incidence, and the colour is that of its mirror reflection in daylight. They and ε are means over polarisations. The film is free-standing and has that mean ε, and the sunlight is AM1.5G. The sphere is far smaller than the wavelength, and a value for a range is a mean over photon energy. The dip is the lowest clear local minimum from 390 to 750 nm, and its place is only rough.", "The lowest plasmon is taken as the first energy at which ε₁ rises through zero with an ε₂ under 2, or under 5 if that zero is sharp. The strongest peak of energy loss can lie far higher. Over 8 eV ε₁ often grazes zero, so the plasmon can be many eV wide, and another zero could have counted. Its energy hasn't been tested against measurement."], "values": {"unscreened_plasma_energy_of_free_electrons_eV": 4.36, "least_unscreened_plasma_energy_over_polarisations_eV": 4.0, "polarisation_of_plasmon_and_onset": "across c", "lowest_plasmon_eV": 13.77, "interband_onset_eV": null, "reflectance_percent": {"450 nm": 43, "550 nm": 36, "633 nm": 37, "650 nm": 37}, "permittivity_at_633_nm": {"ε1": 2.2, "ε2": 9.4}, "dip_in_reflectance": {"wavelength_nm": 690, "reflectance_percent": 35}, "interband_ε2": {"0.5 eV": 103, "0.75 eV": 28, "1 eV": 14, "1.25 eV": 8.4, "1.5 eV": 5.7, "2 eV": 9.2, "3 eV": 12, "5 eV": 9.7}, "colour_CIELAB": {"L*": 67, "a*": 3, "b*": -7, "C*": 7}, "sunlight_absorbed_by_an_opaque_piece_percent": 43, "daylight_through_a_10_nm_film_percent": 41, "width_of_hyperbolic_range_eV": 0.0, "absorption_of_a_small_sphere_in_water_um2_per_um3": {"400 to 700 nm": 17, "700 to 1350 nm": 12}, "mean_interband_ε2_from_800_to_2500_nm": 23}, "structure": {"cell": {"a": 4.524, "c": 22.148}, "sites": [["Sc", "6c", 0, 0, 0.12], ["Sc", "6c", 0, 0, 0.371], ["Ni", "3a", 0, 0, 0], ["Ni", "6c", 0, 0, 0.2463], ["Ga", "3b", 0, 0, 0.5]], "relaxed_in": "r²SCAN", "starting_structure": "a calculated one from the Alexandria database"}, "ground_state": {"method": "r²SCAN", "program": "dft", "energy_above_hull_meV_per_atom": 23, "magnetic_order": "none"}, "notes_on_the_results": {"notes": ["The free electrons' plasma energy is 4.36 eV (4.5 across c and 4.0 along c). The plasmon is given for light polarised across c, where the crystal conducts best. That polarisation's ε₁ first rises through zero at 1.74 eV, but with an ε₂ of 6.7 that is too damped to count as a plasmon. The lowest zero that is sharp, or has little loss, is the plasmon at 13.77 eV.", "Up to 8 eV, the mean ε₂ of the transitions between bands has a local peak of 14 at 3.6 eV. For light polarised across c, the ε₂ of the transitions between bands is already over 1 at 0.3 eV, the lowest energy that is looked at, so no onset is given. A clear window, in which it stays under 1 just above the plasmon, is looked for only where the plasmon lies under 5 eV.", "Between 0.5 and 5 eV, a small sphere of it in water absorbs with its most prominent peak at 1.60 eV, where its cross-section for each volume is 29 μm² per μm³ and ε is −3.7 + 5.5i for the polarisation that absorbs most. By 5 eV that cross-section has risen further, to 55. The sphere's plasmon needs ε₁ near −3.5 and a small ε₂.", "From 4.03 eV to 4.32 eV, ε₁ is negative for one polarisation and positive for another, and that is the widest of several such stretches. But to count as hyperbolic it has to be larger in size than ε₂ in both, and no such range is 0.05 eV wide. Within that stretch it comes nearest at 4.15 eV, where ε is 0.79 + 12i across c and −0.80 + 12i along c."]}, "run_times": {"this_property": ["r²SCAN single point with independent-particle optics (8 atoms, 500 k-points, 132 bands, k·p interpolation between the k-points): 73 s on 4 vCPUs (AMD EPYC)."]}}